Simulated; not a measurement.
{"formula": "RbCu3Se2", "space_group": "P-3m1", "property": "lattice thermal conductivity", "of": {"temperature_K": 300}, "method": {"name": "the phonons' Boltzmann equation with three-phonon, four-phonon and isotope scattering, and wave-like tunnelling between branches, on forces from r²SCAN+rVV10", "program": "The DFT code, phono3py 4.13 and FourPhonon 1.3, with our own scripts for the force constants", "known_error": "In our test of r²SCAN near 300 K on 7 crystals with such strongly damped phonons, it was typically a factor of 1.4 from the measured value, and mostly too low."}, "notes": ["The crystal is taken as perfectly ordered, and any mixing of its elements on one kind of site, as in a solid solution, would usually lower the conductivity, and greatly if their masses differ widely.", "The conductivity is a mean over directions, for the perfect lattice as it is at 0 K, whether or not that survives to this temperature.", "The force constants were fitted to the forces in 124 randomly displaced supercells, with Born charges found by perturbation theory with r²SCAN.", "The strongest bonds set the cubic forces' share, which says little of a loosely held atom.", "The carriers' medians are weighted by the heat that each mode carries, and that of the free path needn't be the product of the other two. These medians follow whichever modes still carry the heat, so more scattering can raise them.", "Branches are counted from the lowest at each wavevector.", "The phonons' mesh has 1,859 wavevectors, and a listed mode's share of the heat is that of all its equivalent wavevectors together. The modes nearest Γ also stand for the longer waves that the mesh misses, so their shares, and those of the lowest frequencies, depend on the mesh. The four-phonon rates are sampled at random, so the lifetime and share of a mode that is scattered mostly that way can be far off.", "Tunnelling between branches is in the conductivity, and is left out of the shares of the heat and of the medians.", "Wavevectors q are in the reciprocal axes of the conventional cell.", "The remaining notes are on the crystal's structure and ground state.", "r²SCAN+rVV10 puts Cu's and Ag's filled d levels too high, so such a compound's gap is typically 0.6 to 1.1 eV too narrow, and can close."], "caution": "Some of these results are doubtful; see the notes after them.", "structure": {"cell": {"a": 5.224, "c": 6.627}, "sites": [["Rb", "1a", 0, 0, 0], ["Cu", "3f", 0.5, 0, 0.5], ["Se", "2d", "1/3", "2/3", 0.2403]], "relaxed_in": "r²SCAN+rVV10", "starting_structure": "a calculated one, made by putting other elements into a structure from the Materials Project or the Crystallography Open Database and relaxing it with the learned potential PET-OMat"}, "values": {"conductivity_W_per_m_K": 1.4, "conductivity_by_axis_W_per_m_K": {"a": 1.5, "b": 1.5, "c": 1.1}, "isotopically_pure_conductivity_W_per_m_K": 1.4, "conductivity_in_100_nm_grains_W_per_m_K": 1.3, "conductivity_by_axis_within_one_100_nm_grain_W_per_m_K": {"a": 1.4, "b": 1.4, "c": 0.95}, "frequency_below_which_heat_is_carried_in_100_nm_grains_cm-1": {"50%": 35, "90%": 86}, "percent_of_heat_by_the_lowest_three_branches_in_100_nm_grains": 76, "lattice_thermal_diffusivity_mm2_per_s": 0.92, "isochoric_heat_capacity_MJ_per_m3_K": 1.52, "heat_carriers": {"median_free_path_nm": 7.3, "median_speed_km_per_s": 1.8, "median_lifetime_ps": 4.4, "percent_of_heat_capacity_that_carries_half_the_heat": 3.9}, "frequency_below_which_heat_is_carried_cm-1": {"50%": 34, "90%": 83}, "percent_of_heat_by_frequency_cm-1": {"0 to 20": 19, "20 to 40": 44, "40 to 60": 16, "60 to 80": 9, "80 to 100": 6, "100 to 120": 1, "120 to 140": 0, "140 to 160": 0, "over 160": 5}, "percent_of_heat_by_branch": {"1": 33, "2": 25, "3": 20, "4": 3, "5": 3, "6": 3, "7 to 18": 13}, "modes_that_carry_the_most_heat": [{"branch": 1, "at": "q = (1/13, 0, 0)", "equivalent_wavevectors": 6, "frequency_cm-1": 10, "speed_km_per_s": 2.3, "lifetime_ps": 28, "percent_of_heat": 2.0}, {"branch": 1, "at": "q = (1/13, 0, 1/11)", "equivalent_wavevectors": 6, "frequency_cm-1": 11, "speed_km_per_s": 2.8, "lifetime_ps": 20, "percent_of_heat": 1.8}, {"branch": 2, "at": "q = (1/13, 0, 0)", "equivalent_wavevectors": 6, "frequency_cm-1": 11, "speed_km_per_s": 2.4, "lifetime_ps": 19, "percent_of_heat": 1.5}, {"branch": 3, "at": "q = (1/13, 0, 0)", "equivalent_wavevectors": 6, "frequency_cm-1": 19, "speed_km_per_s": 3.6, "lifetime_ps": 7.3, "percent_of_heat": 1.3}, {"branch": 1, "at": "q = (1/13, 1/13, 1/11)", "equivalent_wavevectors": 12, "frequency_cm-1": 14, "speed_km_per_s": 2.4, "lifetime_ps": 11, "percent_of_heat": 1.2}, {"branch": 2, "at": "q = (1/13, 1/13, 1/11)", "equivalent_wavevectors": 12, "frequency_cm-1": 21, "speed_km_per_s": 3.2, "lifetime_ps": 5.0, "percent_of_heat": 0.9}, {"branch": 3, "at": "q = (1/13, 0, 1/11)", "equivalent_wavevectors": 6, "frequency_cm-1": 19, "speed_km_per_s": 2.5, "lifetime_ps": 12, "percent_of_heat": 0.9}, {"branch": 1, "at": "q = (0, 0, 1/11)", "equivalent_wavevectors": 2, "frequency_cm-1": 10, "speed_km_per_s": 2.1, "lifetime_ps": 32, "percent_of_heat": 0.8}], "heat_capacity_weighted_anharmonic_linewidth_percent_of_frequency": 5.5, "cubic_forces_at_classical_thermal_displacements_percent_of_harmonic": 26, "four_phonon_percent_of_heat_carrying_phonons_scattering": 16, "tunnelling_percent_of_conductivity": 17}, "ground_state": {"method": "r²SCAN+rVV10", "program": "dft", "energy_above_hull_meV_per_atom": 76, "magnetic_order": "none"}, "notes_on_the_results": {"notes": ["The conductivity would be 18% higher without four-phonon scattering, and unchanged in the relaxation-time approximation.", "Our own correction for the longest sound waves, which phono3py's mesh samples poorly, gives 4% of the conductivity.", "The grains' walls are taken to scatter every phonon. The conductivity in grains includes 0.22 W/(m K) of tunnelling, which was calculated again with the walls' scattering added to the modes' widths. The values by axis within one grain include tunnelling.", "Tunnelling isn't calculated again for the mean values without four-phonon scattering and with one isotope of each element, but is held at 0.23 W/(m K).", "By the fitted force constants, the lowest optical mode at Γ is 61 cm⁻¹, moving the atoms mostly perpendicular to c, with 100% of its kinetic energy on Cu; and the lowest mode of the waves that double the cell, at L, is 22 cm⁻¹, moving the atoms mostly perpendicular to c, with 42% of its kinetic energy on Se, 34% on Cu and 24% on Rb. Under 40 cm⁻¹ the fit can be off by tens of cm⁻¹, and can hide a weak instability. A mode can be low because its atoms are heavy, so these shares needn't show which atom is held most loosely.", "At 300 K its phonons are strongly damped. Heat then also shifts their frequencies, which is left out, and can change the value by a third or more.", "A separate calculation of its harmonic spectrum, by frozen waves, found no imaginary mode at its own wavevectors.", "The remaining notes are on the crystal's structure and ground state.", "Another structure of this formula, one built by analogy in space group C2/m, lies 46 meV per atom below the crystal."]}, "run_times": {"this_property": ["Drawing of randomly displaced supercells: 1 s on 4 vCPUs (AMD EPYC).", "r²SCAN+rVV10 single point, 74 runs: from 4 s (30 atoms, 2×2×2 k-mesh) to 43 s (30 atoms, 12 k-points) on 16 vCPUs, summing to 18 min.", "r²SCAN+rVV10 single point, 54 runs: from 11 s (18 atoms, 2×2×2 k-mesh) to 46 s (24 atoms, 12 k-points) on 4 vCPUs (Intel Xeon), summing to 24 min.", "r²SCAN DFPT permittivity and Born charges with their ground state (6 atoms, 100 k-points, 245-point k-mesh for the density and further k-points of its own for the field's response): 71 s on 4 vCPUs (Intel Xeon).", "phono3py and FourPhonon, phonon Boltzmann transport with three-phonon scattering and randomly sampled four-phonon processes, after a fit of force constants to given forces (6 atoms, 1,859 three-phonon q-points): 4.2 min on 16 vCPUs (AMD EPYC).", "Together these used 7.7 vCPU-hours."]}}